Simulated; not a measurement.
{"formula": "V2Si2O7", "space_group": "P-1", "property": "magnetocrystalline anisotropy and orbital moments", "method": {"name": "r²SCAN with spin–orbit coupling, in the projected form, by second variation", "program": "dft", "known_error": "Our tests hardly cover such a crystal, and so don't give its error. r²SCAN has no unique form for spins that can tilt. On 60 random magnets with small cells, in the DFT code but with older PAW data and coarser k-meshes, the spin–orbit part in its multicollinear form, which we trust less, differed from the projected form's by a median of 21%, and had the other sign for 6. In the projected form, second variation came within 10% of self-consistent runs for 56 of the 58 of those that had both."}, "notes": ["In the calculated order, spins are opposed in all of the V–V pairs at 3.06 Å and in none at 3.28 Å. The real crystal's pattern can be another.", "Spin–orbit coupling is added to the collinear state by second variation. In r²SCAN the spin moments within atomic spheres are V ±1.53 μB. This calculation leaves out the U, so its moments and gap differ from the ground state's. Without spin–orbit coupling, and on a rough k-mesh, the gap is about 1.1 eV.", "The anisotropy is for 0 K, and includes the dipolar energy. We haven't tested the orbital moments against measurements.", "The remaining notes are on the crystal's structure and ground state.", "In our tests on oxides, the gap in r²SCAN with a U missed measured ones by 0.5 eV on average, and was about as often too wide as too narrow.", "r²SCAN+U can choose the wrong magnetic order, or give one to a crystal that really has none."], "caution": "Some of these results are doubtful; see the notes after them.", "structure": {"cell": {"a": 4.639, "b": 5.112, "c": 5.32, "alpha": 105.67, "beta": 96.41, "gamma": 97.98}, "sites": [["V", "2i", 0.4905, 0.3236, 0.6914], ["Si", "2i", 0.095, 0.7724, 0.7707], ["O", "1a", 0, 0, 0], ["O", "2i", 0.2252, 0.4027, 0.3922], ["O", "2i", 0.2888, 0.9319, 0.6031], ["O", "2i", 0.2901, 0.5921, 0.9131]], "relaxed_in": "r²SCAN+U (U = 1 eV on V)", "starting_structure": "a calculated one from the Alexandria database"}, "values": {"anisotropy_constant_MJ_per_m3": 0.016, "anisotropy_energy_meV_per_magnetic_atom": 0.0061, "easy_axis": "[0.69 1 0.08]", "hard_axis": "[0.67 −0.02 1]", "direction_is_clear_of_the_known_error": false, "orbital_moments_μB": {"spins along [0.69 1 0.08]": {"V": -0.039}, "spins along [1 −0.71 −0.71]": {"V": -0.036}}}, "ground_state": {"method": "r²SCAN+U", "program": "dft", "energy_above_hull_meV_per_atom": 44, "magnetic_order": "antiferromagnetic"}, "notes_on_the_results": {"notes": ["These values may be far off, even in sign, since it is an insulator whose V has 2 of one spin's d orbitals, and none of the other's, over 80% full.", "The easiest direction comes out as [0.69 1 0.08]. Spins along [1 −0.71 −0.71] cost 0.0061 meV per magnetic atom more, and along [0.67 −0.02 1], the hardest, 0.1637. The barrier between the first two is K = 0.016 MJ/m³. K is less than semilocal functionals usually miss by in an insulator, so which direction is easier isn't settled.", "In meV per magnetic atom, the energy along [1 −0.71 −0.71] less that along [0.69 1 0.08] is made of +0.0115 from spin–orbit coupling in second variation and −0.0055 from the dipolar fields between the atoms (without a sample's shape). Half the change in each element's spin–orbit energy is V +0.0097, Si −0.0004, O +0.0022. That splits what two elements cause together equally between them, and would add up to the first part if second order were exact.", "Orbital moments are means over a site's atoms, projected on orthogonalised (Löwdin) atomic orbitals, in second variation, and positive where parallel to the atom's spin.", "The dipolar part is summed over the spin density of the run without spin–orbit coupling. It leaves out each atom's field on itself, taking an atom to be all the points that lie nearest to it. With touching spheres as the atoms, it would be −0.0068 meV per magnetic atom, in place of −0.0055.", "In its projected form, r²SCAN sees the spin density only along the direction that is being tested, so a tilt of the spins away from that direction has no exchange field.", "The finest k-mesh has 400 points, with a smearing of 0.05 eV. The directions are compared by their free energies at that smearing. The PAW data and the cutoff, of 594 eV, are the defaults of the DFT code.", "The remaining notes are on the crystal's structure and ground state.", "Learned potentials relaxed some other structures of this formula and put them higher, and DFT didn't calculate them, so one may still be lower."]}, "run_times": {"this_property": ["r²SCAN single point (22 atoms, 50 k-points, spin-polarised): 53 s on 4 vCPUs (Intel Xeon).", "NumPy and SciPy, dipolar sum over the spin density: 24 s on 4 vCPUs (Intel Xeon).", "r²SCAN single point with force-theorem magnetic anisotropy, continued from the converged state, 2 runs (22 atoms, 50 k-points, spin-polarised): 3.4 min and 13 min (400-point k-mesh for the non-self-consistent bands) on 4 vCPUs (Intel Xeon).", "Together these used 69 vCPU-minutes."]}}